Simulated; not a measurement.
{"formula": "La2CoCuAu", "space_group": "Cmcm", "property": "Mössbauer parameters", "of": {"nucleus": "197Au"}, "method": {"name": "r²SCAN", "program": "dft", "known_error": "Those of linear gold(I) were 11 to 38% too small, and those of square-planar gold(III) up to 1.9 mm/s off, most of all where the measured one is near zero. These runs use the DFT code's usual PAW data, as the ground state did."}, "notes": ["The hyperfine field rests on the calculated magnetic order, leaves out its orbital and dipolar parts, which can be as large, and isn't given as a value. It has hardly been tested at this nucleus, and may be several times off.", "Spin–orbit coupling is left out, which can move the gradients at and beside Au. In our tests it moved some heavy elements' by next to nothing, and Bi's in Bi₂Se₃ by over half.", "The gradients are those of the magnetic state, whose order, uneven filling of the orbitals or slight distortion can give a site a gradient or an asymmetry that the structure's symmetry forbids.", "The line was fitted to shifts from −1.47 to +2.45 mm/s, so one outside that range may be further off.", "The remaining notes are on the crystal's structure and ground state.", "r²SCAN puts the magnetic metals Cr, Fe and Co too low in energy beside many of their compounds, so one that has been made can seem unstable, most of all where that element is among its competing phases.", "r²SCAN can give a metal moments that are too large, or that the real one lacks, and can choose the wrong order."], "caution": "The crystal's structure or ground state is in some doubt; see the notes after the results.", "values": {"sites": {"Au": {"isomer_shift_mm_per_s": null, "quadrupole_splitting_mm_per_s": 2.75, "Vzz_1e21_V_per_m2": 24.7, "asymmetry": 0.54, "Vzz_axis": "along a", "contact_hyperfine_field_T": null}}}, "structure": {"cell": {"a": 7.989, "b": 13.891, "c": 4.357}, "sites": [["La", "8g", 0.2436, 0.119, 0.25], ["Co", "4c", 0, 0.9707, 0.25], ["Cu", "4c", 0, 0.797, 0.25], ["Au", "4c", 0, 0.3128, 0.25]], "relaxed_in": "r²SCAN", "starting_structure": "a calculated one from the Alexandria database"}, "ground_state": {"method": "r²SCAN", "program": "dft", "energy_above_hull_meV_per_atom": 83, "magnetic_order": "ferromagnetic", "kind_of_order_is_decided_in_this_method": false}, "notes_on_the_results": {"notes": ["The parameters are for atoms at rest. Velocities are for the γ ray of 77.3 keV. The splitting has the sign of eQVzz, for the ground level's tabulated quadrupole moment Q of +547 mb (Stone, IAEA, INDC(NDS)-0833, 2021).", "At Au the isomer shift comes out as +6.96 mm/s.", "At Au the calculation gives a contact hyperfine field of −11.7 T, counted as positive along the crystal's net spin moment.", "By Löwdin's projections in the DFT code, Au's d orbitals hold 9.61 electrons, and dxy + dx²−y² − (dxz + dyz)/2 − dz² is +0.01, with z along the axis of Vzz. These counts move charge from anions to cations, so they compare only between sites with like neighbours, and to about 0.03 electron. A positive imbalance makes Vzz more positive, but uneven p orbitals, which aren't counted, often outweigh it.", "The isomer shift is against a source in Pt, from the density at the nucleus by a straight line that is fitted to the measured shifts of 12 sites. It misses those by nearly a fifth of their range, so the shift isn't given as a value.", "The remaining notes are on the crystal's structure and ground state.", "The crystal's relaxation moved far from the starting structure.", "The crystal's relaxation began in space group P2_1/m with 10 atoms in the primitive cell, and ended within 0.03 Å of the higher symmetry of space group Cmcm.", "The magnetic order is undecided, since the lowest states are too close to rank with confidence."]}, "run_times": {"this_property": ["r²SCAN single point with electric field gradients (10 atoms, 1,560 k-points, spin-polarised): 4.2 min on 16 vCPUs (Intel Xeon).", "r²SCAN single point with electric field gradients on a coarser k-mesh as a check (10 atoms, 792 k-points, spin-polarised): 4.0 min on 16 vCPUs (Intel Xeon).", "r²SCAN single point (10 atoms, 384 k-points, spin-polarised): 1.8 min on 16 vCPUs (AMD EPYC).", "Together these used 2.7 vCPU-hours."]}}